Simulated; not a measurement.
{"material": "amorphous SiO₂/largely crystalline HfO₂ with an oxide layer of 75% Eu and 25% Rb", "family": "dipole layers between amorphous silica and largely crystalline hafnia", "design": {"dopant": "Rb", "codopant": "Eu", "share": 75}, "added_cations_1e14_per_cm2": {"Eu": 5.44, "Rb": 1.81}, "method": "Learned potentials made this structure. NEP89 quenched the two films, and PET-MAD relaxed them, and then, with every mass set to 25 u, melted the middle of the stack at 5000 K, held it at 3200 K for 4.5 ps, cooled it to 1400 K in 9 ps and then to 100 K, and relaxed it. r²SCAN in VASP at 420 eV (PAW, Γ point, dipole correction) then relaxed it for up to 12 steps, towards 0.12 eV/Å. Atoms tagged 0 stayed where the potentials put them, and those tagged 2 moved as one body. A threshold shift is the vacuum step of a blank, which is the same stack with a layer of HfO₂, less this stack's. The learned potential is poor for open 4f shells, so it melted Y in place of Eu, and only the DFT relaxation tells the two apart. There Eu is trivalent, with its 4f electrons held in the core, so their levels are left out of the gap. Our DFT code has no PAW file of Eu, Gd or Yb with 4f in the core, so VASP calculated these cells. The undoped ones are our DFT code's.", "check_against_measurements": "This method missed its check: for six elements, differences between mean shifts were 0.32 V off, where 0.25 was allowed and predicting no change gives 0.44. That supports a large change's direction, and not its size. The other quantities are unchecked. No measured shift was compared for Eu. No measured shift was compared for Rb.", "limits": "There is no silicon channel, gate metal or fixed charge, and the layer was put at the interface by hand. The potentials have no explicit long-range electrostatics. PET-MAD's energies favour large dipoles more than r²SCAN's do, so it probably exaggerates differences between layers. The slab's free faces can set its gap. The melt's height is fixed by an assumed volume for each oxide, which the added thickness mostly repeats.", "note": "This is one small glass. Its step scatters from glass to glass by 0.6 to 1.2 V, depending on the layer, so only the mean of many is a prediction. A state's shares are of its weight inside VASP's PAW spheres, and another division would give other shares.", "zero_of_the_shifts": "The blank only adds HfO₂ to HfO₂, which should shift nothing, yet its vacuum step lies 0.26 ± 0.05 V from that of the stack with no layer, for an unknown cause. So the zero of these shifts is unsure by about that much, and those from the blank were mostly more negative than the measured ones.", "threshold_shift_of_all_cells_V": {"mean": -0.809, "standard_error": 0.083, "cells": 127, "mean_from_the_stack_with_no_layer": -0.547}, "r2SCAN": {"vacuum_step_hafnia_less_silica_eV": -0.225, "slab_gap_eV": 4.122, "highest_filled_state_shares": {"Si": 0.0, "O": 0.92, "Hf": 0.05, "Rb": 0.0, "Eu": 0.02}, "lowest_empty_state_shares": {"Si": 0.35, "O": 0.59, "Hf": 0.0, "Rb": 0.02, "Eu": 0.04}, "threshold_shift_V": -1.641, "largest_force_left_eV_per_angstrom": 0.091, "dopants": {"Eu": {"effective_coordination_number": 4.78, "oxygen_bond_angstrom": 2.278, "share_of_its_oxygens_on_Si": 0.48, "share_of_its_oxygens_on_Hf": 0.52}, "Rb": {"effective_coordination_number": 7.83, "oxygen_bond_angstrom": 2.978, "share_of_its_oxygens_on_Si": 0.94, "share_of_its_oxygens_on_Hf": 0.06}}, "Si_O_Si_bridges": 42, "oxygens_on_one_Si": 11, "O_O_bonds": 0}, "structure_from_the_learned_potentials": {"cell_angstrom": [10.5, 10.5, 29.0], "elements": "Si O O O O Si O Si O O O O O O O O Si O O O O Si Si O Si Si Si Si O O O O O O O O O Si O O O Si Si O O O Si O Si Si Si Si O O Si O O O O O O O Si Si O O Si Si O Si O O O O O O O Hf O O O O O O Hf Hf Hf Hf Hf Hf Hf O O Hf Hf Hf Hf Hf Hf Hf Hf Hf Hf O O O O O Hf O O O Hf O O Hf O O O O O O O O O O O O O Hf O O Hf O O O O O Hf O O O O O Rb Rb O O Eu Eu Eu Eu O O O O O Eu O Eu O O", "tags": "000001100110010111111111100010001000000110111110011101001001010011111110221112121112121112222121111112212212211121221112221222122211222211122112111111111111111111", "positions_angstrom": [[9.438, 1.567, 7.169], [3.667, 6.087, 7.328], [10.252, 8.343, 5.549], [7.912, 2.169, 7.322], [0.241, 3.894, 8.45], [1.412, 9.209, 10.91], [7.601, 2.042, 14.685], [0.986, 3.529, 7.077], [6.335, 0.138, 7.084], [4.092, 5.591, 11.145], [7.177, 10.486, 13.154], [3.45, 8.221, 8.852], [4.907, 9.695, 5.192], [1.073, 2.59, 10.554], [9.073, 8.654, 8.048], [2.728, 3.818, 12.32], [0.198, 6.198, 13.263], [6.496, 2.252, 11.336], [9.177, 6.486, 12.614], [4.664, 0.958, 13.874], [5.3, 0.03, 11.386], [5.627, 5.797, 10.63], [7.496, 3.467, 10.914], [7.234, 5.744, 14.341], [7.759, 5.723, 12.806], [6.342, 1.71, 7.439], [2.511, 9.424, 8.262], [1.383, 8.343, 5.752], [1.413, 10.143, 14.417], [2.467, 2.821, 7.199], [5.47, 8.047, 7.132], [5.261, 2.635, 6.623], [7.898, 4.175, 12.312], [9.355, 0.16, 6.388], [1.267, 4.969, 6.403], [10.402, 2.577, 6.313], [9.43, 6.233, 8.789], [3.481, 10.419, 5.604], [10.253, 1.352, 8.563], [1.937, 10.108, 9.598], [5.512, 6.686, 9.29], [2.72, 5.62, 6.082], [8.267, 0.673, 14.224], [6.463, 4.468, 10.135], [5.765, 1.589, 9.007], [5.172, 8.894, 13.721], [2.36, 2.46, 11.539], [7.583, 8.795, 5.803], [6.082, 9.27, 6.268], [5.272, 1.457, 10.569], [5.516, 10.35, 13.073], [9.988, 7.617, 8.901], [2.229, 6.995, 5.318], [0.369, 10.114, 11.782], [9.071, 9.065, 6.459], [2.196, 9.582, 5.033], [1.882, 1.49, 12.733], [1.453, 8.596, 7.358], [3.56, 4.339, 5.415], [6.614, 6.42, 11.801], [3.37, 10.364, 7.244], [0.344, 8.211, 10.093], [4.518, 7.212, 8.141], [3.714, 2.834, 6.102], [8.868, 2.982, 10.176], [1.284, 5.917, 12.02], [0.722, 0.428, 13.174], [2.84, 5.449, 12.256], [5.402, 2.576, 16.435], [10.35, 2.732, 9.523], [3.755, 2.046, 10.765], [3.457, 1.497, 5.172], [0.295, 9.87, 21.94], [3.8, 2.096, 22.148], [2.069, 7.951, 16.311], [8.915, 7.496, 16.389], [3.785, 3.447, 18.452], [7.298, 0.624, 23.529], [5.615, 3.477, 20.309], [7.294, 9.87, 21.942], [2.044, 3.5, 20.362], [5.357, 5.991, 19.687], [0.29, 6.224, 18.044], [5.546, 7.031, 23.96], [7.304, 4.909, 19.808], [3.798, 0.622, 23.528], [9.079, 2.265, 18.577], [7.317, 10.201, 19.823], [1.91, 7.662, 18.276], [2.046, 8.461, 22.425], [9.047, 3.214, 22.444], [9.045, 4.588, 23.914], [2.048, 1.774, 23.964], [9.024, 7.445, 18.463], [5.547, 8.461, 22.424], [0.264, 10.15, 19.814], [2.042, 2.215, 18.577], [5.558, 2.254, 18.497], [5.733, 7.61, 18.442], [3.82, 4.732, 19.931], [3.796, 10.029, 19.781], [7.296, 5.881, 23.539], [3.796, 5.881, 23.539], [5.599, 8.759, 20.29], [9.046, 7.03, 23.96], [5.545, 9.835, 23.892], [5.549, 7.525, 16.495], [2.045, 4.588, 23.913], [5.548, 3.213, 22.445], [7.354, 8.86, 18.316], [2.285, 5.996, 19.526], [5.464, 0.739, 19.915], [0.296, 5.88, 23.538], [9.127, 6.007, 20.016], [3.795, 4.621, 21.96], [0.298, 0.624, 23.528], [8.982, 3.498, 20.226], [9.096, 8.723, 20.232], [1.919, 8.71, 20.197], [0.296, 4.622, 21.958], [5.546, 4.589, 23.913], [7.297, 4.623, 21.958], [3.809, 8.483, 18.441], [0.297, 2.099, 22.149], [9.05, 9.833, 23.893], [2.045, 7.03, 23.958], [8.53, 9.906, 15.221], [3.797, 7.344, 22.143], [0.296, 7.344, 22.141], [9.047, 8.46, 22.425], [7.361, 6.281, 18.286], [0.134, 4.981, 14.312], [2.049, 3.213, 22.445], [9.048, 1.773, 23.966], [7.296, 7.344, 22.142], [7.299, 2.099, 22.15], [0.264, 1.087, 18.277], [7.158, 3.648, 18.24], [0.402, 5.006, 19.834], [5.55, 1.773, 23.967], [2.048, 9.836, 23.893], [0.217, 8.87, 18.142], [0.456, 3.606, 18.46], [3.792, 9.869, 21.94], [5.177, 3.641, 13.543], [8.018, 9.42, 10.789], [9.062, 0.772, 20.118], [9.75, 1.014, 13.554], [7.087, 7.966, 15.215], [7.323, 3.693, 15.945], [0.521, 4.251, 16.283], [2.905, 8.152, 14.036], [2.039, 2.636, 16.457], [2.503, 8.605, 11.872], [7.362, 1.152, 18.291], [3.732, 0.861, 17.974], [3.377, 6.082, 13.62], [3.692, 1.401, 15.809], [9.231, 3.162, 16.664], [0.028, 8.828, 15.75], [2.106, 0.728, 20.004], [0.623, 7.579, 13.986]]}, "structure_after_r2SCAN": {"cell_angstrom": [10.5, 10.5, 29.0], "elements": "Si O O O O Si O Si O O O O O O O O Si O O O O Si Si O Si Si Si Si O O O O O O O O O Si O O O Si Si O O O Si O Si Si Si Si O O Si O O O O O O O Si Si O O Si Si O Si O O O O O O O Hf O O O O O O Hf Hf Hf Hf Hf Hf Hf O O Hf Hf Hf Hf Hf Hf Hf Hf Hf Hf O O O O O Hf O O O Hf O O Hf O O O O O O O O O O O O O Hf O O Hf O O O O O Hf O O O O O Rb Rb O O Eu Eu Eu Eu O O O O O Eu O Eu O O", "tags": "000001100110010111111111100010001000000110111110011101001001010011111110221112121112121112222121111112212212211121221112221222122211222211122112111111111111111111", "positions_angstrom": [[9.438, 1.567, 7.169], [3.667, 6.087, 7.328], [10.252, 8.343, 5.549], [7.912, 2.169, 7.322], [0.241, 3.894, 8.45], [1.459, 9.239, 10.889], [7.667, 2.19, 14.435], [0.986, 3.529, 7.077], [6.335, 0.138, 7.084], [4.142, 5.67, 11.041], [7.337, 10.576, 12.965], [3.45, 8.221, 8.852], [4.907, 9.695, 5.192], [1.11, 2.564, 10.5], [9.073, 8.654, 8.048], [2.727, 3.938, 12.146], [0.236, 6.396, 13.031], [6.51, 2.333, 11.327], [9.203, 6.69, 12.385], [4.8, 1.052, 13.644], [5.415, 0.042, 11.237], [5.68, 5.833, 10.55], [7.536, 3.516, 10.891], [7.311, 5.918, 14.198], [7.834, 5.867, 12.673], [6.342, 1.71, 7.439], [2.511, 9.424, 8.262], [1.383, 8.343, 5.752], [1.653, 10.295, 14.359], [2.467, 2.821, 7.199], [5.47, 8.047, 7.132], [5.261, 2.635, 6.623], [7.965, 4.305, 12.235], [9.355, 0.16, 6.388], [1.267, 4.969, 6.403], [10.402, 2.577, 6.313], [9.43, 6.233, 8.789], [3.481, 10.419, 5.604], [10.253, 1.352, 8.563], [1.944, 10.142, 9.568], [5.586, 6.712, 9.216], [2.72, 5.62, 6.082], [8.349, 0.801, 14.09], [6.504, 4.498, 10.081], [5.797, 1.65, 8.984], [5.353, 8.976, 13.558], [2.415, 2.532, 11.456], [7.583, 8.795, 5.803], [6.082, 9.27, 6.268], [5.326, 1.511, 10.532], [5.672, 10.429, 12.911], [10.001, 7.62, 8.907], [2.229, 6.995, 5.318], [0.485, 10.186, 11.783], [9.071, 9.065, 6.459], [2.196, 9.582, 5.033], [1.986, 1.631, 12.716], [1.453, 8.596, 7.358], [3.56, 4.339, 5.415], [6.656, 6.513, 11.681], [3.37, 10.364, 7.244], [0.352, 8.257, 10.082], [4.518, 7.212, 8.141], [3.714, 2.834, 6.102], [8.891, 2.981, 10.176], [1.333, 6.074, 11.804], [0.866, 0.531, 13.136], [2.856, 5.56, 12.107], [5.421, 2.706, 16.179], [10.36, 2.724, 9.516], [3.807, 2.086, 10.715], [3.457, 1.497, 5.172], [0.34, 10.09, 21.644], [3.844, 2.316, 21.852], [2.113, 7.966, 16.148], [9.026, 7.578, 16.194], [3.828, 3.598, 18.179], [7.343, 0.844, 23.233], [5.649, 3.665, 20.028], [7.339, 10.09, 21.646], [2.098, 3.684, 20.082], [5.377, 6.155, 19.405], [0.318, 6.394, 17.87], [5.591, 7.251, 23.664], [7.327, 5.086, 19.536], [3.842, 0.842, 23.231], [9.136, 2.442, 18.303], [7.36, 10.377, 19.51], [1.959, 7.808, 18.118], [2.091, 8.681, 22.128], [9.092, 3.434, 22.148], [9.09, 4.808, 23.617], [2.093, 1.994, 23.668], [9.053, 7.603, 18.251], [5.592, 8.681, 22.128], [0.306, 10.351, 19.541], [2.076, 2.402, 18.325], [5.608, 2.433, 18.211], [5.735, 7.777, 18.217], [3.862, 4.886, 19.654], [3.83, 10.239, 19.506], [7.341, 6.1, 23.243], [3.841, 6.101, 23.242], [5.66, 8.958, 20.002], [9.091, 7.25, 23.663], [5.59, 10.055, 23.595], [5.43, 7.629, 16.285], [2.089, 4.808, 23.617], [5.592, 3.432, 22.149], [7.362, 9.022, 17.984], [2.335, 6.15, 19.281], [5.51, 0.917, 19.599], [0.341, 6.1, 23.241], [9.138, 6.183, 19.77], [3.839, 4.84, 21.663], [0.342, 0.844, 23.231], [9.03, 3.695, 19.939], [9.102, 8.928, 19.946], [1.96, 8.911, 19.95], [0.34, 4.842, 21.662], [5.591, 4.809, 23.617], [7.342, 4.842, 21.662], [3.832, 8.668, 18.226], [0.342, 2.319, 21.853], [9.094, 10.053, 23.596], [2.09, 7.25, 23.662], [8.531, 10.087, 15.155], [3.842, 7.564, 21.846], [0.34, 7.564, 21.845], [9.092, 8.679, 22.128], [7.382, 6.468, 18.04], [0.112, 5.142, 14.015], [2.093, 3.433, 22.148], [9.092, 1.993, 23.67], [7.341, 7.563, 21.845], [7.343, 2.318, 21.854], [0.314, 1.252, 17.987], [7.188, 3.814, 17.985], [0.411, 5.164, 19.583], [5.594, 1.993, 23.67], [2.092, 10.055, 23.596], [0.273, 9.019, 17.929], [0.49, 3.756, 18.233], [3.837, 10.089, 21.643], [5.171, 3.788, 13.423], [7.874, 9.08, 10.748], [9.106, 0.959, 19.819], [9.9, 1.084, 13.556], [7.122, 8.143, 15.133], [7.373, 3.906, 15.682], [0.596, 4.551, 16.059], [3.088, 8.225, 14.01], [2.066, 2.85, 16.226], [2.61, 8.645, 11.784], [7.419, 1.33, 18.005], [3.726, 1.007, 17.727], [3.379, 6.105, 13.512], [3.644, 1.488, 15.54], [9.303, 3.373, 16.429], [0.085, 9.013, 15.595], [2.132, 0.919, 19.738], [0.679, 7.762, 13.763]]}, "run_times": ["melt and quench of 2 cells with the learned potential PET-MAD, 64 runs (162 atoms): 2,958 to 5,435 s each on 4 vCPUs (AMD EPYC, Intel Xeon).", "r²SCAN relaxation in VASP, 127 runs (162 atoms): 1,085 to 6,194 s each on 16 vCPUs (AMD EPYC, Intel Xeon).", "HSE06 single point in VASP, 4 runs (162 atoms): 1,265 to 1,934 s each on 16 vCPUs (AMD EPYC, Intel Xeon)."]}